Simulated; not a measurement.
{"formula": "GeS", "space_group": "P4/m", "property": "refractive index and optical absorption", "method": {"name": "r²SCAN+rVV10 by independent particles, moved to HSE06's gap, without excitons, local fields, phonons or spin–orbit coupling", "program": "dft", "known_error": "In our tests on 54 crystals with direct gaps over 1.2 eV, it missed the refractive index measured below the gap by 3% on average, while Abbe numbers were about a quarter too high, and absorption near the edge was often only half the measured."}, "notes": ["Local fields would lower the index and the absorption most for light polarised perpendicular to its chains.", "The onsets share the error of HSE06's gap. In our tests on 150 semiconductors to which it gave 1 to 4 eV, HSE06 missed the measured gap by 0.3 eV on average, and was up to about 1 eV too narrow in ionic ones.", "Coordinates of k are in the reciprocal axes of the conventional cell.", "The remaining notes are on the crystal's structure and ground state.", "The gap in r²SCAN+rVV10 is typically 20 to 30% too narrow, by our tests."], "caution": "Some of these results are doubtful; see the notes after them.", "values": {"refractive_index_at_long_wavelengths": 2.82, "electronic_permittivity": 7.98, "refractive_index_at_589_nm": 3.26, "refractive_index_at_589_nm_by_polarisation": {"across c": 3.36, "along c": 3.05}, "birefringence_at_long_wavelengths": 0.094, "birefringence_at_589_nm": 0.302, "abbe_number": null, "onset_of_direct_absorption_at_1_per_μm_eV": 2.2, "onset_above_band_gap_eV": 0.59, "onset_of_direct_absorption_at_10_per_μm_eV": 2.56, "direct_absorption_at_589_nm_per_μm": 0.34, "efficiency_of_an_ideal_solar_cell_0.5_μm_thick_by_direct_absorption_percent": 13.6}, "measured": ["Measured on GeS (Pnma): electronic permittivity 14.8 (along c).", "Measured on GeS (Pnma): refractive index 3.48 (at 589 nm).", "Measured on GeS (Pnma): refractive index 3.5 (single crystal, 298 K, zero-frequency limit, electronic part only).", "Measured on GeS (Pnma): refractive index 3.267 (at 589 nm)."], "structure": {"cell": {"a": 10.759, "c": 3.466}, "sites": [["Ge", "4j", 0.0785, 0.1887, 0], ["Ge", "4k", 0.2095, 0.5946, 0.5], ["S", "4j", 0.2827, 0.2963, 0], ["S", "4k", 0.0051, 0.3184, 0.5]], "relaxed_in": "r²SCAN+rVV10", "starting_structure": "a calculated one from the Alexandria database"}, "ground_state": {"method": "r²SCAN+rVV10", "program": "dft", "energy_above_hull_meV_per_atom": 105, "magnetic_order": "none"}, "notes_on_the_results": {"notes": ["Every transition is moved up by 0.43 eV, which makes the least direct gap 1.72 eV, as in HSE06. The band gap in HSE06 is 1.61 eV, and without phonons nothing is absorbed between the two.", "The transition across r²SCAN+rVV10's least direct gap, at a point near k = (0, 0, 0.36), is forbidden or nearly so: its Kane energy 2|p|²/m is under 0.01 eV. The first transition at that point whose mean Kane energy is 1 eV or more lies 0.92 eV higher.", "Direct absorption that is under 1 per μm, but can still matter in a thick piece, begins at the least direct gap of 1.72 eV.", "Some polarisation reaches 1 per μm at 2.16 eV, and at 2.50 eV all of them do, a spread of 0.35 eV. By axis, it is first reached at 2.16 eV across c and 2.50 eV along c. In between, the strongest absorption falls back to 2.0 per μm, at 2.36 eV.", "Up to 9 eV, the mean ε₂, smoothed by 0.1 eV, has peaks of 9.2 at 3.9 eV, 11 at 4.9 eV and 13 at 6.1 eV.", "Light of 589 nm lies above the direct gap, so the index there is the real part of a complex one, which we haven't tested and which can change fast with the wavelength. The mean index rises by 0.5126 from 656 to 486 nm, for an Abbe number of 4.4, which doesn't count, since the crystal absorbs at or near those wavelengths.", "Sunlight (AM1.5G) offers 25.2 mA/cm² above the band gap of 1.61 eV, of which a film 500 nm thick on a mirror, with no reflection at its front, absorbs 11.5 by direct transitions. With only the radiative loss of a perfect absorber with that gap, a film's efficiency would be 13.6%.", "The remaining notes are on the crystal's structure and ground state.", "Another structure of this formula, a measured one (COD 2107064) in space group Pnma, whose strongest bonds, judged by their lengths, form layers, lies 85 meV per atom below the crystal."]}, "run_times": {"this_property": ["HSE06 single point with band energies (16 atoms, 72 k-points, bands at 8 k-points): 33 s on 16 vCPUs (AMD EPYC).", "r²SCAN+rVV10 single point with independent-particle optics (16 atoms, 40 k-points, 20-point k-mesh for the optics, 154 bands, k·p interpolation between the k-points): 63 s on 4 vCPUs (AMD EPYC).", "r²SCAN+rVV10 single point with independent-particle optics (16 atoms, 40 k-points, 1 k-point for the optics, 25 empty bands): 36 s on 4 vCPUs (AMD EPYC).", "Together these used 15 vCPU-minutes."]}}